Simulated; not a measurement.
{"formula": "Ba2YIn2Bi4", "space_group": "C2/m", "property": "electric field gradients and quadrupole couplings", "method": {"name": "r²SCAN+rVV10", "program": "dft", "known_error": "In our tests on 74 crystals, 83 quadrupole couplings of various elements lay typically 10% from the measured ones, and within 25% four times in five, though small ones can be far off."}, "notes": ["The gradients are for atoms at rest. Vzz is the tensor's principal value of largest size. A coupling is the size of eQVzz/h, for the isotope's tabulated quadrupole moment Q (Stone, IAEA, INDC(NDS)-0833, 2021, and for Bi arXiv:2503.19488). A site's number counts its element's sites in the structure's order. The gradients are calculated with harder PAW data than usual, which can change the gradients at elements other than Bi by about a tenth.", "Spin–orbit coupling is left out, which can move the gradients at and beside In and Bi. In our tests it moved some heavy elements' by next to nothing, and Bi's in Bi₂Se₃ by over half."], "caution": "Some of these results are doubtful; see the notes after them.", "values": {"sites": {"Ba": {"Vzz_1e21_V_per_m2": 3.24, "asymmetry": 0.74, "isotope": "137Ba", "quadrupole_coupling_size_MHz": 18.5, "highest_NQR_line_MHz": 10.1}, "Y": {"Vzz_1e21_V_per_m2": 4.27, "asymmetry": 0.06}, "In": {"Vzz_1e21_V_per_m2": 7.27, "asymmetry": 0.93, "isotope": "115In", "quadrupole_coupling_size_MHz": 136, "highest_NQR_line_MHz": 20.9}, "Bi1": {"Vzz_1e21_V_per_m2": -54.2, "asymmetry": 0.36, "Vzz_axis": "towards a neighbouring Y", "isotope": "209Bi", "quadrupole_coupling_size_MHz": 553, "highest_NQR_line_MHz": 91.3}, "Bi2": {"Vzz_1e21_V_per_m2": 65.5, "asymmetry": 0.06, "Vzz_axis": "at 21° to its shortest bond (to In)", "isotope": "209Bi", "quadrupole_coupling_size_MHz": 668, "highest_NQR_line_MHz": 111}}}, "structure": {"cell": {"a": 17.402, "b": 4.729, "c": 8.24, "beta": 112.67}, "sites": [["Ba", "4i", 0.1285, 0, 0.6003], ["Y", "2a", 0, 0, 0], ["In", "4i", 0.3343, 0, 0.0243], ["Bi", "4i", 0.1995, 0, 0.2166], ["Bi", "4i", 0.4886, 0, 0.7317]], "relaxed_in": "r²SCAN+rVV10", "starting_structure": "a calculated one from the Alexandria database"}, "ground_state": {"method": "r²SCAN+rVV10", "program": "dft", "energy_above_hull_meV_per_atom": 44, "magnetic_order": "none"}, "notes_on_the_results": {"notes": ["By Löwdin's projections, Bi1's p orbital along the axis of Vzz holds 1.32 electrons, and the two across it 1.09 each on average; Bi2's p orbital along the axis of Vzz holds 1.04 electrons, and the two across it 1.32 each on average. These counts move charge from anions to cations, so they compare only between sites with like neighbours, and to about 0.03 electron. In our tests such counts followed large changes of a gradient, but not always those of about 10%.", "At Ba, Y and In, a coarser mesh of k-points may change the gradient by up to a quarter, or by 0.04 × 10²¹ V/m² where it is small.", "Where the asymmetry is near 1, Vzz's sign and axis say little."]}, "run_times": {"this_property": ["r²SCAN+rVV10 single point with electric field gradients, 2 runs (9 atoms, 800 eV cutoff): 80 s (648 k-points) and 2.6 min (1,470 k-points) on 16 vCPUs (AMD EPYC).", "r²SCAN+rVV10 single point (9 atoms, 288 k-points): 22 s on 16 vCPUs (AMD EPYC).", "Together these used 68 vCPU-minutes."]}}